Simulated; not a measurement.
{"formula": "Cu3N", "space_group": "Pm-3m", "property": "relaxed structure and ground state", "method": {"name": "B3LYP", "program": "dft", "in_general": "The crystal is relaxed with density functional theory in a plane-wave PAW code, using B3LYP, a hybrid functional that was fitted to molecules, with a fifth of exact exchange, with spin. DFT starts from a learned potential's guess (PET-MAD or PET-OMat) where that lies near the starting structure, and from the starting structure too where the guess goes far. A few collinear magnetic orders are tried wherever a moment survives, and the relaxation keeps the starting symmetry unless such an order lowers it. All this is at 0 K, for perfectly ordered crystals, without zero-point energy, spin–orbit coupling, a Hubbard U or long-range dispersion forces. Here r²SCAN relaxes each crystal first and searches its magnetic orders. B3LYP then relaxes it again on a coarser k-mesh, and its energy is corrected to the usual mesh by the change that r²SCAN shows between the two. In HSE06, where we tested it, that leaves an error of about 2 meV per atom in an insulator, and up to 20 in a metal. Where both functionals give a crystal no moments and a gap of over 0.15 eV, and r²SCAN shows that the coarser mesh displaces its structure, that is corrected in the same way."}, "structure": {"cell": {"a": 3.87}, "sites": [["Cu", "3c", 0, 0.5, 0.5], ["N", "1b", 0.5, 0.5, 0.5]], "relaxed_in": "B3LYP", "starting_structure": "a measured one from the Crystallography Open Database", "before_relaxation": {"space_group": "Pm-3m", "cell": {"a": 3.814}, "sites": [["Cu", "3c", 0, 0.5, 0.5], ["N", "1b", 0.5, 0.5, 0.5]]}}, "values": {"volume_Å3_per_atom": 14.5, "density_g_per_cm3": 5.86, "formation_energy_eV_per_atom": 0.133, "band_gap_eV": 1.71, "least_direct_gap_eV": 2.37, "magnetic_order": "none"}, "measured": ["Measured at an unlisted temperature: a = 3.814 Å (Zachwieja and Jacobs, Journal of the Less-Common Metals 161, 175, 1990; COD 1536894). The relaxed volume is 4.5% larger."], "notes_on_the_results": {"notes": ["Relaxed Cu₃N: space group Pm-3m, 4 atoms in the primitive cell, 14.50 Å³ per atom, 5.86 g/cm³", "Neighbours: Cu has 2 N at 1.94 Å (180° apart) and 8 Cu at 2.74 Å. N has 6 Cu at 1.94 Å [NCu₆ octahedron].", "Formation energy: 0.133 eV per atom, from fcc Cu (space group Fm-3m) and N₂ molecules.", "Magnetism: no moments. No lower state with moments came from a search in r²SCAN, or from a start with high spins in B3LYP.", "r²SCAN had relaxed the crystal to 13.58 Å³ per atom.", "Band gap (B3LYP): 1.71 eV, indirect, from R to M. The least direct gap is 2.37 eV, at a point near k = (0.5, 0.5, 0.23). On this structure r²SCAN's gap is 0.45 eV, and its least direct gap is 1.01 eV. Here k is in the reciprocal axes of the conventional cell."]}, "run_times": {"this_calculation": ["r²SCAN single point, 7 runs (4 atoms): from 4 s (864 k-points) to 5 s (686 k-points) on 4 vCPUs (AMD EPYC), summing to 30 s.", "r²SCAN relaxation (4 atoms, 500 k-points, 5 steps): 5 s on 4 vCPUs (AMD EPYC).", "B3LYP single point, 3 runs (4 atoms): from 4 s (256 k-points) to 7 s (128 k-points, spin-polarised) on 16 vCPUs (AMD EPYC), summing to 16 s.", "B3LYP single point, 2 runs (4 atoms, 128 k-points): 5 s and 19 s (spin-polarised) on 16 vCPUs (AMD EPYC).", "PBEsol+U single point (4 atoms, 54 k-points, spin-polarised): 3 s on 4 vCPUs (AMD EPYC).", "B3LYP relaxation (4 atoms, 128 k-points, 5 steps): 19 s on 16 vCPUs (AMD EPYC).", "r²SCAN single point with band energies, 2 runs (4 atoms, 500 k-points): 3 s (bands at 13 k-points) and 5 s (bands at 85 k-points) on 4 vCPUs (AMD EPYC).", "B3LYP single point with band energies (4 atoms, 256 k-points, bands at 1 k-point): 7 s on 16 vCPUs (AMD EPYC).", "Together these used 21 vCPU-minutes."]}}